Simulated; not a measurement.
{"formula": "Ca4Al6O13", "space_group": "I-43m", "property": "band gap's change with temperature", "method": {"name": "the non-adiabatic theory of Allen, Heine and Cardona, with r²SCAN's electrons and harmonic phonons from displaced atoms in a supercell, and a learned potential's thermal expansion", "program": "VASP 6.6.1, with our DFT code for the Born charges, the electronic permittivity and the expansion's effect on the gap; UPET 0.3.1 for the learned potentials; phonopy 4.13.0 to test the phonons; and our own scripts for the force constants, the longest polar waves, Fröhlich's estimate and the expansion", "known_error": "In our tests on tetrahedral group IV, III–V and II–VI semiconductors, 12 slopes near 300 K were typically 12% off measurement, mostly too gentle, and 15 zero-point shifts 40% off (most against the values in Miglio et al., arXiv:2011.12765), mostly too large in size, but other crystals may err far more: in LiH the method missed nearly all of the gap's measured fall from 0 to 300 K."}, "notes": ["Each shift, and each change of the cell, is from the static crystal, whose atoms are at rest. A band edge's shift is positive upward in energy. The edges' wave vectors are the ground state's, and a real or warm crystal may order its valleys otherwise. Excitons, spin–orbit coupling and the phonons' anharmonicity are left out.", "The thermal expansion is by the quasi-harmonic approximation to first order, in the learned potential PET-OMAD, on a structure that the potential relaxed and DFT didn't. Its strains are put on the cell that is given, and DFT gives their effect on the gap.", "Such potentials' expansions are typically 10 to 20% off measurement, and sometimes far more.", "The phonons were calculated in one supercell, of 46 atoms and with one wave vector for its electrons, and interpolated to a mesh of 12×12×12, with a correction for longer polar waves.", "A broadening of the levels by 20 meV leaves the polar phonons' part of the slope unsure by about 20%, and usually too steep.", "The interpolation has the atoms' dipoles but not their quadrupoles, which overstates the piezoelectric coupling to sound, and can steepen the gap's fall by a few hundredths of a meV/K.", "Fröhlich's binding, αħω, is what the field of the polar phonons alone would give a carrier at its band edge, and is only for comparison. Its mass is the square of the mean of √m over directions and over the edge's bands, a polar phonon's energy from the edge.", "The gap at 300 K is the ground state's gap plus the shift, so it has that gap's error.", "The remaining notes are on the crystal's structure and ground state.", "The gap in r²SCAN is typically 20 to 30% too narrow, by our tests."], "caution": "Some of these results are doubtful; see the notes after them.", "values": {"slope_at_300_K_meV_per_K": -0.82, "zero_point_shift_meV": -863, "shift_at_300_K_meV": -1014, "change_from_0_to_300_K_meV": -151, "band_gap_at_300_K_in_r²SCAN_eV": 3.5, "by_vibrations_at_a_fixed_lattice": {"slope_at_300_K_meV_per_K": -0.8, "zero_point_shift_meV": -821, "shift_at_300_K_meV": -976}, "by_thermal_expansion": {"slope_at_300_K_meV_per_K": -0.02, "zero_point_shift_meV": -41, "shift_at_300_K_meV": -38}, "valence_edge_at_a_fixed_lattice": {"at": "H", "slope_at_300_K_meV_per_K": 0.49, "zero_point_shift_meV": 636, "shift_at_300_K_meV": 739}, "conduction_edge_at_a_fixed_lattice": {"at": "Γ", "slope_at_300_K_meV_per_K": -0.31, "zero_point_shift_meV": -185, "shift_at_300_K_meV": -236}, "frohlich_coupling": {"hole": 15, "electron": 2.4}, "frohlich_binding_meV": {"hole": 917, "electron": 151}, "frohlich_mass_m_e": {"hole": 18, "electron": 0.48}, "mean_electronic_permittivity": 2.6, "mean_static_permittivity": 6.3, "mean_polar_phonon_meV": 62, "mean_phonon_meV": 54, "rms_displacement_along_one_axis_pm": {"O": {"0 K": 6.0, "300 K": 9.9}, "Al": {"0 K": 4.5, "300 K": 7.7}, "Ca": {"0 K": 4.9, "300 K": 9.0}}, "volume_change_in_a_learned_potential_percent": {"0 K": 0.72, "300 K": 0.67}}, "structure": {"cell": {"a": 8.794}, "sites": [["Ca", "8c", 0.1538, 0.1538, 0.1538], ["Al", "12d", 0.25, 0.5, 0], ["O", "2a", 0, 0, 0], ["O", "24g", 0.1396, 0.1396, 0.41]], "relaxed_in": "r²SCAN", "starting_structure": "a calculated one from the Materials Project"}, "ground_state": {"method": "r²SCAN", "program": "our DFT code", "energy_above_hull_meV_per_atom": 38, "band_gap_eV": 4.52, "magnetic_order": "none"}, "notes_on_the_results": {"notes": ["A second learned potential, PET-MAD, gives its own expansion, likewise of a structure that it relaxed, which moves the gap by −39 meV at 0 K and −35 meV at 300 K, with a slope of −0.018 meV/K.", "Halving that mesh moves the shifts at 0 and 300 K by 14 and 4 meV, and the slope by 0.05 meV/K.", "Another valley lies close to the valence edge, and may shift differently.", "A hole couples so strongly that it may well trap itself, which this theory leaves out.", "In VASP's runs for the vibrations, the gap between the wave vectors of the ground state's edges is 4.52 eV before any shift.", "The remaining notes are on the crystal's structure and ground state.", "Learned potentials relaxed some other structures of this formula and put them higher, and DFT didn't calculate them, so one may still be lower."]}, "run_times": {"this_property": ["Our DFT code, r²SCAN single point, 8 runs (23 atoms): from 8 s (3×3×3 k-mesh) to 12 s (5×5×5 k-mesh) on 4 vCPUs (Intel Xeon), summing to 82 s.", "Our DFT code, r²SCAN DFPT permittivity and Born charges with their ground state (23 atoms, 3×3×3 k-mesh): 29 s on 16 vCPUs (AMD EPYC).", "The learned potential PET-OMAD, relaxation, and quasi-harmonic phonons in supercells (23-atom unit cell): 2.1 min on 4 vCPUs (AMD EPYC).", "Our DFT code, r²SCAN single point with band energies, 9 runs (23 atoms, 3×3×3 k-mesh): from 4 s (bands at 2 k-points) to 17 s (bands at 9 k-points) on 4 vCPUs, summing to 96 s.", "The learned potential PET-MAD, relaxation, and quasi-harmonic phonons in supercells (23-atom unit cell): 2.6 min on 4 vCPUs (AMD EPYC)."]}}